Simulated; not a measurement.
{"formula": "Y6AsTe5", "space_group": "C2/m", "property": "Bader charges", "method": {"name": "r²SCAN+rVV10, with Bader's analysis of the density", "program": "our DFT code", "known_error": "In our tests on over 100 crystals, our DFT code's and VASP's mean charges of an element differed by 0.01 e in the median, and by about 0.3 e at most, in perchlorates, where our DFT code's match a calculation with all the electrons."}, "notes": ["Sites are numbered by element in the order of the structure's list, and are given only where an element's atoms differ by 0.05 e or more.", "A Bader charge is not an oxidation state: in a salt it's usually smaller, and in an alloy it also counts how the atoms share the space.", "Our own script averages the atoms' charges, and gives any maximum of the density on a bond between two like atoms of a non-metal or metalloid to those atoms.", "Electrons between the atoms, as in an electride, count as an atom's unless the density has a maximum there.", "The values leave out spin–orbit coupling."], "structure": {"cell": {"a": 7.461, "b": 12.951, "c": 7.458, "beta": 109.46}, "sites": [["Y", "4i", 0.2257, 0, 0.7636], ["Y", "8j", 0.2287, 0.153, 0.2299], ["As", "2a", 0, 0, 0], ["Te", "2d", 0, 0.5, 0.5], ["Te", "4g", 0, 0.335, 0], ["Te", "4h", 0, 0.1751, 0.5]], "relaxed_in": "r²SCAN+rVV10", "starting_structure": "a calculated one from the Alexandria database"}, "values": {"mean_charges_e": {"Y": 1.65, "As": -2.27, "Te": -1.52}, "charges_of_unlike_sites_e": {"Te1": -1.5, "Te2": -1.55, "Te3": -1.51}, "mean_basin_volumes_Å3": {"Y": 17.1, "As": 34.5, "Te": 40.6}}, "ground_state": {"method": "r²SCAN+rVV10", "program": "our DFT code", "energy_above_hull_meV_per_atom": 12, "magnetic_order": "none"}, "run_times": {"this_property": ["Our DFT code, r²SCAN+rVV10 single point with Bader charges (12 atoms, 288 k-points): 19 s on 16 vCPUs (AMD EPYC)."]}}